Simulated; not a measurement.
{"formula": "MgCo4In6", "space_group": "I-42m", "property": "altermagnetism and spin splitting", "method": {"name": "r²SCAN", "program": "dft", "known_error": "Its classing of a given order agreed with a second analysis for all 137 antiferromagnets in our tests, so it is as sure as the calculated order and structure."}, "notes": ["The remaining notes are on the crystal's structure and ground state.", "r²SCAN puts the magnetic metals Cr, Fe and Co too low in energy beside many of their compounds, so one that has been made can seem unstable, most of all where that element is among its competing phases.", "r²SCAN can give a metal moments that are too large, or that the real one lacks, and can choose the wrong order."], "caution": "The crystal's structure or ground state is in some doubt; see the notes after the results.", "values": {"is_altermagnet": false, "largest_spin_moment_within_a_sphere_μB": 1.63, "best_other_order_less_best_altermagnet_meV_per_magnetic_atom": -159}, "structure": {"cell": {"a": 6.669, "c": 9.625}, "sites": [["Mg", "2a", 0, 0, 0], ["Co", "8i", 0.1539, 0.1539, 0.4396], ["In", "4c", 0, 0.5, 0], ["In", "8i", 0.1762, 0.1762, 0.7255]], "relaxed_in": "r²SCAN", "starting_structure": "a calculated one from the Alexandria database"}, "ground_state": {"method": "r²SCAN", "program": "dft", "energy_above_hull_meV_per_atom": 65, "magnetic_order": "antiferromagnetic"}, "notes_on_the_results": {"notes": ["In the calculated order, spins are parallel out to 2.90 Å, and opposed in all of the Co–Co pairs at 4.76 Å and in all at 5.05 Å. The real crystal's pattern can be another.", "It isn't an altermagnet, since a translation takes one spin's atoms to the other's, which makes the two spins' bands the same at every k-point. Of the orders that were searched, the best altermagnet lies 159 meV per Co higher. That compares the best order of each sort on the structure and k-points of the search's rougher runs, and so leaves out what each gains by relaxing.", "The remaining notes are on the crystal's structure and ground state.", "In its magnetic order, a distortion strains the crystal by up to 0.6% and shifts atoms by up to 0.03 Å, which is averaged out in the structure that is given."]}}